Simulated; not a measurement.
{"formula": "BN", "space_group": "F-43m", "property": "a dopant's or impurity's charge states, levels and formation energy", "of": {"defect": "Cu on B's site"}, "series": ["Guests on B's site in BN (F-43m)", "Cu on B's site in different crystals"], "results": {"r²SCAN": {"method": {"name": "r²SCAN supercell at one k-point, searched from several starting structures in PBEsol, corrected for its size, and set against HSE06's band edges, with the energies of the states that are stable or nearly so from a larger supercell of 280 atoms", "program": "VASP 6.6.1 for the supercells and the alignment of the band edges, and our DFT code for the host's permittivities, gap in HSE06 and competing phases, with our own scripts for the search, the relaxations and the size correction", "known_error": "As it's run here, against 45 measured levels of 3d metals on a site (19 in Si or Ge), this method was 0.21 eV off on average, or 17% of the gap (101% at worst), and mostly too high, where guessing mid-gap is 24% off. Any that it didn't find in the gap (8) count as at its edge. That missed our pass mark, since it often mistook the change from one guest to another. As it's run here, 30 levels of 3d metals were 0.19 eV from measured ones on average, or 22% of their mean depth, and mostly too high. Any that it didn't find in the gap (1) count as at its edge. The tests of the method as it's run here weren't blind: the calculation, and our rules for which values count, were refined after results on those cases had been seen, though nothing was fitted to them. With earlier builds and no larger supercell, a blind test passed our mark on 28 levels of Ti to Cu, nearly all in tetrahedral semiconductors, whose depths were 0.18 eV from measured ones on average (21% of the mean depth), though both in gaps of over 3.5 eV were 0.8 eV too high. Formation energies were checked only for 8 interstitial 3d metals in Si, and were 0.43 eV (16%) from measured ones on average, and mostly too low.", "formation_energies": "They are VASP's, all lowered by 0.13 eV, which is our DFT code's difference from it on single points at a charge of −1, each with its own elements. That is because VASP's PAW files here are lighter."}, "values": {"host_band_gap_in_HSE06_eV": 5.79, "stable_charges": [1, 0, -1, -2], "transition_levels": [{"charges": "+1/0", "above_valence_band_eV": 1.16, "below_conduction_band_eV": 4.63}, {"charges": "0/-1", "above_valence_band_eV": 2.33, "below_conduction_band_eV": 3.46}, {"charges": "-1/-2", "above_valence_band_eV": 3.84, "below_conduction_band_eV": 1.95}], "formation_energy_with_fermi_level_at_valence_band_top_eV": {"+2": 5.96, "+1": 5.64, "0": 6.8, "-1": 9.13, "-2": 12.98}, "formation_energy_with_fermi_level_in_mid_gap_eV": 6.24, "growth_for_these_energies": {"favours_the_defect": "most", "chemical_potentials_from_elements_at_0_K_eV": {"Cu": 0.0, "B": -1.6}, "in_equilibrium_with": ["elemental Cu", "N₂ gas at 1000 K and 1 bar"]}, "unpaired_electrons": {"+1": 3, "0": 2, "-1": 1, "-2": 0}, "capture_of_a_carrier": {"charge_before": 0, "captures": "electron", "zero_phonon_line_eV": 3.46, "relaxation_energy_eV": 0.42, "mean_phonon_energy_meV": 118, "huang_rhys_factor": 3.6, "classical_barrier_to_nonradiative_capture_eV": 5.42, "emission_peak_if_radiative_eV": 3.03, "emission_width_at_300_K_eV": 0.53}}, "bader_charges": {"method": "Bader's partition of r²SCAN's density in our DFT code, on VASP's structures and spins, in units of e. They are usually much smaller than formal charges.", "by_the_cell's_charge": {"+1": {"guest": 1.09, "atom_that_it_replaces": 2.26, "nearest_neighbours": [{"element": "N", "count": 4, "mean_charge": -1.92, "in_the_perfect_crystal": -2.26}]}, "0": {"guest": 1.05, "atom_that_it_replaces": 2.26, "nearest_neighbours": [{"element": "N", "count": 4, "mean_charge": -2.04, "in_the_perfect_crystal": -2.26}]}, "−1": {"guest": 0.91, "atom_that_it_replaces": 2.26, "nearest_neighbours": [{"element": "N", "count": 4, "mean_charge": -2.16, "in_the_perfect_crystal": -2.26}]}, "−2": {"guest": 0.64, "atom_that_it_replaces": 2.26, "nearest_neighbours": [{"element": "N", "count": 4, "mean_charge": -2.26, "in_the_perfect_crystal": -2.26}]}}}, "second_code": {"method": "Our DFT code repeated the stable states in r²SCAN as single points on VASP's structures and spins, with its own PAW files and its own energies of the elements. It then searched each for a lower electronic state, with the spin free and the atoms held. The structures, the band edges, any change in a larger supercell and any hydrogen-like estimate are taken from the first calculation, so those aren't checked.", "levels_above_valence_band": {"(+1/0)": {"VASP_eV": 1.16, "dft_eV": 1.16, "difference_as_percent_of_the_gap": -0.1}, "(0/−1)": {"VASP_eV": 2.33, "dft_eV": 2.33, "difference_as_percent_of_the_gap": 0.0}, "(−1/−2)": {"VASP_eV": 3.84, "dft_eV": 3.86, "difference_as_percent_of_the_gap": 0.3}}, "formation_energy_from_the_elements_in_mid_gap": {"VASP_eV": 7.97, "dft_eV": 7.84, "difference_as_percent": -1.6}, "search_by_charge": {"+1": "It found no state more than 0.05 eV lower.", "0": "It found no state more than 0.05 eV lower.", "−1": "It found no state more than 0.05 eV lower.", "−2": "It found no state more than 0.05 eV lower."}}, "g0w0": {"method": "Our DFT code ran G₀W₀ from r²SCAN, without spin–orbit coupling, on the host's own cell, with a k-mesh of 6×6×6, and on the defect's closed shells, with the supercell's 128 sites and one k-point. A closed shell's quasiparticle gives the level with the atoms held, and our own code corrects that for the cell's size, taking its charge as a point. VASP's energy of the relaxation that follows is added where an electron leaves, and subtracted where one arrives. A level that takes several electrons at once is the mean of its steps. These levels weren't converged in the cell's size or checked against measurements, and a d or f level can depend strongly on the functional from which G₀W₀ starts.", "host's_gap_eV": 6.64, "levels": {"(−1/−2)": {"r²SCAN's_level_as_percent_of_HSE06's_gap": 66, "G₀W₀'s_level_above_its_valence_band_eV": 4.28, "as_percent_of_its_gap": 64, "steps": [{"from_charge": -2, "to_charge": -1, "G₀W₀'s_level_with_the_atoms_held_eV": 4.11, "r²SCAN's_relaxation_energy_eV": 0.37, "change_in_a_larger_supercell_eV": -0.19}]}}}}, "HSE06": {"method": {"name": "HSE06 supercell at one k-point, with the atoms relaxed from where r²SCAN left them after a search in PBEsol, and corrected for its size, with r²SCAN's changes of energy in a larger supercell of 280 atoms", "program": "Our DFT code, after the semilocal runs in VASP 6.6.1, with our own scripts for the search, the relaxations and the size correction", "known_error": "As it's run here, against 45 measured levels of 3d metals on a site (19 in Si or Ge), this method was 0.18 eV off on average, or 16% of the gap (101% at worst), where guessing mid-gap is 24% off. Any that it didn't find in the gap (7) count as at its edge. That missed our pass mark, since it often mistook the change from one guest to another. As it's run here, 30 levels of 3d metals were 0.18 eV from measured ones on average, or 21% of their mean depth. Any that it didn't find in the gap (5) count as at its edge. The tests of the method as it's run here weren't blind: the calculation, and our rules for which values count, were refined after results on those cases had been seen, though nothing was fitted to them."}, "values": {"host_band_gap_eV": 5.79, "stable_charges": [1, 0, -1, -2], "transition_levels": [{"charges": "+1/0", "above_valence_band_eV": 0.76, "below_conduction_band_eV": 5.03}, {"charges": "0/-1", "above_valence_band_eV": 1.87, "below_conduction_band_eV": 3.92}, {"charges": "-1/-2", "above_valence_band_eV": 3.74, "below_conduction_band_eV": 2.05}], "capture_of_a_carrier": {"charge_before": -2, "captures": "hole", "zero_phonon_line_eV": 3.74, "relaxation_energy_eV": 0.44, "mean_phonon_energy_meV": 140, "huang_rhys_factor": 3.2, "classical_barrier_to_nonradiative_capture_eV": 6.13, "emission_peak_if_radiative_eV": 3.29, "emission_width_at_300_K_eV": 0.59}}}, "DD-RSH-CAM": {"method": {"name": "DD-RSH-CAM supercell at one k-point, with the atoms relaxed from where r²SCAN left them after a search in PBEsol, and corrected for its size, with r²SCAN's changes of energy in a larger supercell of 280 atoms", "program": "Our DFT code, after the semilocal runs in VASP 6.6.1, with our own scripts for the search, the relaxations and the size correction", "known_error": "As it's run here, against 42 measured levels of 3d metals on a site (19 in Si or Ge), this method was 0.23 eV off on average, or 19% of the gap (89% at worst), where guessing mid-gap is 24% off. Any that it didn't find in the gap (7) count as at its edge. That missed our pass mark, since it often mistook the change from one guest to another. It gave no value for 3 more. As it's run here, 27 levels of 3d metals were 0.44 eV from measured ones on average, or 51% of their mean depth. We count that as a miss. Any that it didn't find in the gap (7) count as at its edge. It gave no value for 3 more, which may be the harder ones. The tests of the method as it's run here weren't blind: the calculation, and our rules for which values count, were refined after results on those cases had been seen, though nothing was fitted to them."}, "values": {"host_band_gap_eV": 6.54, "stable_charges": [1, 0, -1, -2], "transition_levels": [{"charges": "+1/0", "above_valence_band_eV": 0.97, "below_conduction_band_eV": 5.57}, {"charges": "0/-1", "above_valence_band_eV": 1.96, "below_conduction_band_eV": 4.58}, {"charges": "-1/-2", "above_valence_band_eV": 4.82, "below_conduction_band_eV": 1.72}], "capture_of_a_carrier": {"charge_before": 0, "captures": "electron", "zero_phonon_line_eV": 4.58, "relaxation_energy_eV": 0.52, "mean_phonon_energy_meV": 126, "huang_rhys_factor": 4.1, "classical_barrier_to_nonradiative_capture_eV": 7.98, "emission_peak_if_radiative_eV": 4.06, "emission_width_at_300_K_eV": 0.61}}}}, "agreement": "The functionals r²SCAN, HSE06 and DD-RSH-CAM agree that this defect can turn positive (a donor level) or negative (an acceptor level), and that it is stable at a charge of +1, 0, −1 and −2. A level counts here however deep it is, and needn't dope the crystal. Of the levels that can be compared, (0/−1) differs most: r²SCAN, HSE06 and DD-RSH-CAM put it 40%, 32% and 30% of the way up their gaps, and differ by 10% of the gap. These results aren't independent: the hybrids start from r²SCAN's structures and spins, or from each other's, and try no other charge, and r²SCAN takes HSE06's band edges.", "formation_energy_from_the_elements_in_mid_gap": {"about": "The guest comes from its element at 0 K, and any atom that it replaces returns to its own, so no compound limits their chemical potentials. The Fermi level is in the middle of HSE06's gap, and each method has its own lowest charge there. The elements have r²SCAN's structures and magnetic orders in each method, but for weak moments and moves worth under 0.05 eV, and any change that r²SCAN found in a larger supercell is added in each. Unless it's noted otherwise, the r²SCAN and rev-vdW-DF2 values are VASP's, shifted by our DFT code's difference from it on single points in r²SCAN. The HSE06 value comes from the same code and supercells as its levels, with no dispersion forces. The rev-vdW-DF2 value comes from single points in VASP on r²SCAN's structures and spins, at each charge within 0.5 eV of the lowest in r²SCAN. HSE06's and rev-vdW-DF2's formation energies haven't been checked against measurements.", "r²SCAN": {"program": "VASP, shifted towards our DFT code", "charge": -1, "energy_eV": 7.84}, "HSE06": {"program": "our DFT code", "charge": -1, "energy_eV": 7.75, "by_charge_with_fermi_level_at_valence_band_top_eV": {"+1": 8.01, "0": 8.77, "−1": 10.65, "−2": 14.38}}, "rev-vdW-DF2": {"program": "VASP, shifted towards our DFT code", "charge": -1, "energy_eV": 7.85}, "agreement": {"on_the_sign": "they agree", "spread_eV": 0.1, "spread_as_percent_of_the_mean_size": 1}}, "explaining_quantities": {"about": "These are for the first supercell, and the charges that came out stable, except those whose energy is only an estimate. Each functional relaxes from the last one's structure, and stops once it's predicted to gain under 8 meV more (16 in r²SCAN, after its first step), so distances may be a few hundredths of an Å off its own minimum, or still the last one's. One k-point can split bonds that should be equal, by as much as 6% for a soft centre in a narrow gap, and so a splitting of that size doesn't show a real distortion. A guest's move off its site may be false too. Orbitals are Kohn–Sham ones at the supercell's one k-point, which misses the band edges, and count from that functional's own valence-band top with no correction for the cell's charge, so they aren't transition levels. The nearest atoms needn't all be bonded.", "host_band_edges_on_r²SCAN's_structure_with_the_mean_potentials_aligned": {"r²SCAN": {"valence_band_top_eV": 0.0, "conduction_band_bottom_eV": 4.98}, "HSE06": {"valence_band_top_eV": -0.7, "conduction_band_bottom_eV": 5.09}}, "host_static_permittivity_in_r²SCAN_principal_values": [6.9, 6.9, 6.9], "r²SCAN": {"moments_and_shares": "within VASP's atomic spheres", "nearest_atoms_of_the_replaced_atom_Å": {"N": [1.56, 1.56, 1.56, 1.56]}, "by_charge": {"+1": {"no_atom_moved_in_this_functional": true, "nearest_atoms_Å": {"N": [1.79, 1.79, 1.8, 1.8]}, "guest_off_its_site_Å": 0.01, "largest_move_of_a_host_atom_Å": 0.24, "the_cell's_moment_μB": 3, "moment_on_the_guest_μB": 0.88, "highest_filled_orbital": {"eV": -0.05, "percent_on_the_guest": 11}, "lowest_empty_orbital": {"eV": 0.51, "percent_on_the_guest": 43}}, "0": {"nearest_atoms_Å": {"N": [1.78, 1.78, 1.81, 1.81]}, "guest_off_its_site_Å": 0.07, "largest_move_of_a_host_atom_Å": 0.26, "the_cell's_moment_μB": 2, "moment_on_the_guest_μB": 0.75, "highest_filled_orbital": {"eV": 0.68, "percent_on_the_guest": 45}, "lowest_empty_orbital": {"eV": 1.33, "percent_on_the_guest": 47}}, "-1": {"no_atom_moved_in_this_functional": true, "nearest_atoms_Å": {"N": [1.8, 1.8, 1.81, 1.81]}, "guest_off_its_site_Å": 0.02, "largest_move_of_a_host_atom_Å": 0.25, "the_cell's_moment_μB": 1, "moment_on_the_guest_μB": 0.49, "highest_filled_orbital": {"eV": 1.74, "percent_on_the_guest": 54}, "lowest_empty_orbital": {"eV": 2.21, "percent_on_the_guest": 57}}, "-2": {"no_atom_moved_in_this_functional": true, "nearest_atoms_Å": {"N": [1.82, 1.82, 1.82, 1.82]}, "guest_off_its_site_Å": 0.01, "largest_move_of_a_host_atom_Å": 0.26, "the_cell's_moment_μB": 0, "highest_filled_orbital": {"eV": 2.93, "percent_on_the_guest": 67}, "lowest_empty_orbital": {"eV": 5.96, "percent_on_the_guest": 3}}}}, "HSE06": {"moments_and_shares": "Hirshfeld's and Voronoi's, in our DFT code", "nearest_atoms_of_the_replaced_atom_Å": {"N": [1.56, 1.56, 1.56, 1.56]}, "by_charge": {"+1": {"nearest_atoms_Å": {"N": [1.79, 1.8, 1.8, 1.8]}, "guest_off_its_site_Å": 0.01, "largest_move_of_a_host_atom_Å": 0.24, "the_cell's_moment_μB": 3, "moment_on_the_guest_μB": 0.9, "highest_filled_orbital": {"eV": -0.16, "percent_on_the_guest": 3}, "lowest_empty_orbital": {"eV": 1.5, "percent_on_the_guest": 34}}, "0": {"nearest_atoms_Å": {"N": [1.78, 1.78, 1.81, 1.81]}, "guest_off_its_site_Å": 0.07, "largest_move_of_a_host_atom_Å": 0.26, "the_cell's_moment_μB": 2, "moment_on_the_guest_μB": 0.81, "highest_filled_orbital": {"eV": 0.38, "percent_on_the_guest": 24}, "lowest_empty_orbital": {"eV": 2.29, "percent_on_the_guest": 36}}, "-1": {"nearest_atoms_Å": {"N": [1.79, 1.79, 1.82, 1.82]}, "guest_off_its_site_Å": 0.01, "largest_move_of_a_host_atom_Å": 0.26, "the_cell's_moment_μB": 1, "moment_on_the_guest_μB": 0.6, "highest_filled_orbital": {"eV": 1.28, "percent_on_the_guest": 31}, "lowest_empty_orbital": {"eV": 3.56, "percent_on_the_guest": 54}}, "-2": {"nearest_atoms_Å": {"N": [1.83, 1.83, 1.83, 1.83]}, "guest_off_its_site_Å": 0.01, "largest_move_of_a_host_atom_Å": 0.27, "the_cell's_moment_μB": 0, "highest_filled_orbital": {"eV": 2.63, "percent_on_the_guest": 50}, "lowest_empty_orbital": {"eV": 6.77, "percent_on_the_guest": 1}}}}, "DD-RSH-CAM": {"moments_and_shares": "Hirshfeld's and Voronoi's, in our DFT code", "nearest_atoms_of_the_replaced_atom_Å": {"N": [1.56, 1.56, 1.56, 1.56]}, "by_charge": {"+1": {"nearest_atoms_Å": {"N": [1.78, 1.78, 1.81, 1.81]}, "guest_off_its_site_Å": 0.02, "largest_move_of_a_host_atom_Å": 0.25, "the_cell's_moment_μB": 3, "moment_on_the_guest_μB": 0.97, "highest_filled_orbital": {"eV": -0.23, "percent_on_the_guest": 1}, "lowest_empty_orbital": {"eV": 2.35, "percent_on_the_guest": 20}}, "0": {"nearest_atoms_Å": {"N": [1.77, 1.77, 1.8, 1.8]}, "guest_off_its_site_Å": 0.08, "largest_move_of_a_host_atom_Å": 0.26, "the_cell's_moment_μB": 2, "moment_on_the_guest_μB": 1.0, "highest_filled_orbital": {"eV": 0.0, "percent_on_the_guest": 14}, "lowest_empty_orbital": {"eV": 3.23, "percent_on_the_guest": 38}}, "-1": {"nearest_atoms_Å": {"N": [1.8, 1.8, 1.82, 1.82]}, "guest_off_its_site_Å": 0.01, "largest_move_of_a_host_atom_Å": 0.26, "the_cell's_moment_μB": 1, "moment_on_the_guest_μB": 0.79, "highest_filled_orbital": {"eV": 0.83, "percent_on_the_guest": 19}, "lowest_empty_orbital": {"eV": 5.86, "percent_on_the_guest": 60}}, "-2": {"nearest_atoms_Å": {"N": [1.83, 1.83, 1.83, 1.83]}, "guest_off_its_site_Å": 0.01, "largest_move_of_a_host_atom_Å": 0.27, "the_cell's_moment_μB": 0, "highest_filled_orbital": {"eV": 2.37, "percent_on_the_guest": 43}, "lowest_empty_orbital": {"eV": 7.56, "percent_on_the_guest": 1}}}}}, "structure": {"host": {"relaxed_in": "r²SCAN", "relaxed_by": "our DFT code", "cell": {"a": 3.61}, "sites": [["B", "4a", 0, 0, 0], ["N", "4c", 0.25, 0.25, 0.25]], "starting_structure": "a measured one from the Crystallography Open Database"}, "defect_in_r²SCAN": {"supercell_vectors_Å": [[-7.219, 0.0, 7.219], [0.0, 7.219, 7.219], [-7.219, 7.219, 0.0]], "the_16_nearest_atoms_from_the_guest_by_charge_Å": {"+1": [["N", 1.04, 1.04, 1.02], ["N", -1.04, -1.04, 1.02], ["N", -1.03, 1.03, -1.05], ["N", 1.03, -1.03, -1.05], ["B", 1.84, 0.0, 1.82], ["B", 0.0, -1.84, 1.82], ["B", 0.0, 1.84, 1.82], ["B", -1.84, 0.0, 1.82], ["B", 1.83, -1.83, -0.02], ["B", -1.83, 1.83, -0.02], ["B", -1.84, -1.84, -0.01], ["B", 1.84, 1.84, -0.01], ["B", 0.0, -1.83, -1.85], ["B", -1.83, 0.0, -1.85], ["B", 1.83, 0.0, -1.85], ["B", 0.0, 1.83, -1.85]], "0": [["N", 1.06, -1.07, -0.95], ["N", -1.06, 1.07, -0.95], ["N", 1.02, 1.02, 1.09], ["N", -1.02, -1.02, 1.09], ["B", -1.83, 0.03, -1.75], ["B", 1.83, -0.03, -1.75], ["B", -0.03, 1.84, -1.75], ["B", 0.03, -1.84, -1.75], ["B", -1.82, -1.83, 0.07], ["B", 1.82, 1.83, 0.07], ["B", -1.84, 1.85, 0.05], ["B", 1.84, -1.85, 0.05], ["B", -1.83, -0.01, 1.89], ["B", 0.01, 1.83, 1.89], ["B", 1.83, 0.01, 1.89], ["B", -0.01, -1.83, 1.89]], "-1": [["N", 1.01, 1.04, 1.07], ["N", -1.01, -1.04, 1.07], ["N", 1.03, -1.06, -1.04], ["N", -1.03, 1.06, -1.04], ["B", -1.81, 0.03, -1.81], ["B", 1.81, -0.03, -1.81], ["B", -1.81, -1.82, 0.04], ["B", 1.81, 1.82, 0.03], ["B", -1.81, 1.82, -0.02], ["B", 1.81, -1.82, -0.02], ["B", 0.03, -1.83, -1.82], ["B", -0.03, 1.83, -1.82], ["B", 1.81, 0.02, 1.84], ["B", -1.81, -0.02, 1.84], ["B", 0.01, 1.83, 1.85], ["B", -0.01, -1.83, 1.85]], "-2": [["N", 1.05, -1.05, -1.04], ["N", -1.05, 1.05, -1.04], ["N", 1.05, 1.05, 1.06], ["N", -1.05, -1.05, 1.06], ["B", 0.03, -1.81, -1.8], ["B", 1.81, -0.03, -1.8], ["B", -0.03, 1.81, -1.8], ["B", -1.81, 0.03, -1.8], ["B", -1.81, 1.81, -0.02], ["B", 1.81, -1.81, -0.02], ["B", -1.81, -1.81, 0.04], ["B", 1.81, 1.81, 0.04], ["B", 0.03, 1.81, 1.82], ["B", 1.81, 0.03, 1.82], ["B", -1.81, -0.03, 1.82], ["B", -0.03, -1.81, 1.82]]}}}, "notes": {"on all the methods": ["Charges from +2 to −4 were calculated, in a supercell of 128 atoms whose images lie 10.2 Å apart. There, at one mean-value k-point, away from Γ, VASP relaxed 42 defect structures with PBEsol, and then, with r²SCAN, the best at each charge that the defect held. A relaxation stops, often at its first step in the second functional, once it is predicted to gain under 4 meV more in the first or 8 meV in the second (16 after its first step), and that gain is counted. One that runs out of steps may have up to 50 meV left. The size correction (after Kumagai and Oba) uses a static permittivity of 6.9. Of the structures in PBEsol, 20 began from random distortions, at charges of +2, +1, 0, −1 and −2. Where PBEsol left other forms near the best there, the lowest few were relaxed in r²SCAN too. That stage found no clearly lower state that is counted.", "Only the nearest neighbours are listed, so longer bonds may be left out.", "Every value leaves out spin–orbit coupling, which in r²SCAN hardly changes the host's gap.", "The host was relaxed with its symmetry kept. On a coarser k-mesh that both codes took, VASP's gap with the supercell's PAW files differs from our DFT code's in HSE06 by −0.008 eV (−0.1%), and in DD-RSH-CAM by −0.005 eV (−0.1%).", "DD-RSH-CAM's share of exact exchange comes from the electronic permittivity in r²SCAN, and wasn't made self-consistent. Fitted to the screening in the random-phase approximation on r²SCAN's bands, its inverse range is 1.65 Å⁻¹.", "The search can still miss a lower structure. In 91 settled defects of a random sample, twelve further random starting structures at each charge that they held lowered the least energy at some Fermi level by over 0.1 eV in 11, in r²SCAN's first supercell. The median of those falls was 0.4 eV (17% of the gap), and the largest 1.9 eV. Counting unstable charges too, 27 of 424 states fell by over 0.1 eV. This record's values include no such further random structures.", "To scale any error here, 0.1 eV is 1.7% of this crystal's gap in HSE06. The tests and other runs of ours that the methods' notes cite mostly used earlier builds of the programs."], "on r²SCAN": ["Aligned by the mean electrostatic potential, HSE06's valence-band top lies 0.70 eV below r²SCAN's, and its conduction-band bottom 0.11 eV above r²SCAN's, whose gap is 4.98 eV with the supercell's settings. Unless it is said below, a deep level stays put while those edges move, so its depth changes by that edge's shift.", "With r²SCAN, VASP also relaxed the states that are stable or nearly so in a larger supercell, of 280 atoms whose images lie 13.0 Å apart, and corrected them likewise. That changed their energies by −0.02 eV at +2, −0.12 eV at +1, −0.01 eV at 0, −0.15 eV at −1 and −0.34 eV at −2. The results include those changes, while the structures and the relaxation that follows a capture are the first cell's. Any other charge takes the change of the nearest one that was repeated. Counting from the valence-band top, the first cell alone gave (+1/0) at 1.06 eV; (0/−1) at 2.47 eV; (−1/−2) at 4.04 eV. A still larger cell might move (+1/0), (0/−1), (−1/−2) and the formation energy by up to as much again, either way.", "At a charge of −2, it has 4 N at 1.82 Å, where B had 4 N at 1.56 Å. At a charge of −1, with one unpaired electron and 52% of the atoms' spin on one Cu, it has 4 N at 1.81 Å, where B had 4 N at 1.56 Å. At a charge of 0, with two unpaired electrons and 40% of the atoms' spin on one Cu, it has 4 N at 1.78 to 1.81 Å, where B had 4 N at 1.56 Å. At a charge of +1, with three unpaired electrons and 31% of the atoms' spin on one Cu, it has 4 N at 1.80 Å, where B had 4 N at 1.56 Å.", "At a charge of 0 the defect can capture an electron from the conduction-band bottom, which frees 3.46 eV. The atoms then move, by 0.7 amu^½ Å in mass-weighted distance, and give 0.42 eV to phonons, so the emission peaks at 3.03 eV. Of that relaxation, 0.16 eV is the correction for the cell's size, mostly for the ions' polarisation beyond it. The motion and its forces are only those within the cell. By the forces that set off that motion, the phonons' mean energy is 118 meV, and so the Huang–Rhys factor is 3.6. That makes the band 0.53 eV wide at half its height in the cold, and 0.53 eV at 300 K. The two states' parabolas cross 5.4 eV up, which is the classical barrier to capture without light. Any error in HSE06's gap passes into these energies. Stiff modes rule the phonons' mean energy, so the Huang–Rhys factor is a lower bound. This isn't the light of a transition within Cu's own d or f shells, which wasn't calculated. In our tests of an earlier version of this method in GaN, emission peaks were 0.15 to 0.9 eV too low, or 4 to 26% of its gap.", "Where Cu has a partly filled d or f shell, its levels are less sure, since r²SCAN misplaces such a shell.", "N₂ is taken as no richer than at 1000 K and 1 bar, and all else is at 0 K.", "The supercell's shape and volume were held, and the strain around this Cu reaches its images, so the formation energies may be too high or too low.", "HSE06 often makes so wide a gap too narrow, by a few tenths of an eV or, in the widest, by over 2 eV, so levels may lie further from one edge or both than is given, and one just inside the true gap may be missed. The edges' error also passes into the formation energies of charged states, and of those with a shallow or localised carrier.", "The chemical potentials rest on energies at 0 K in r²SCAN, by our DFT code, of the elements, the host and any competing phases, each relaxed within its symmetry and searched for lower magnetic states in small cells. Those phases were picked from lists of known and predicted crystals by earlier calculations and learned potentials' estimates, so one may have been missed. Unmeasured cells that seem to be only the host with a little of the guest weren't counted."], "on HSE06": ["Our DFT code then relaxed the perfect cell and five of the defect's structures in HSE06, on the same lattice. The perfect cell's atoms hardly moved. The valence-band top is the perfect cell's highest level, moved by HSE06's step from its k-point to the true top, and the gap of 5.8 eV is HSE06's by our DFT code.", "At each structure's end our DFT code searched for a lower electronic state, with the net spin free. The atoms were held in that search, so it can miss a state that is lower only once they have moved. At a charge of +2 the state that counts is that search's, with opposed moments and no net spin, and lies 0.25 eV below the state with no net spin from which the search began, which is part of its gain on relaxing.", "With r²SCAN, VASP also relaxed the states that are stable or nearly so in a larger supercell, of 280 atoms whose images lie 13.0 Å apart, and corrected them likewise. That changed their energies by −0.02 eV at +2, −0.12 eV at +1, −0.01 eV at 0, −0.15 eV at −1 and −0.34 eV at −2. HSE06 wasn't run in that cell, and its energies at those charges are given the same changes. A still larger cell might move a level by up to as much again, either way. Any other charge takes the change of the nearest one that was repeated.", "As the Fermi level rises through the gap, the defect's charge goes from +1 to 0, then −1, then −2. (+1/0) lies 0.76 eV above the valence-band top and 5.03 eV below the conduction-band bottom. (0/−1) lies 1.87 eV above the valence-band top and 3.92 eV below the conduction-band bottom. (−1/−2) lies 3.74 eV above the valence-band top and 2.05 eV below the conduction-band bottom.", "Counting from the valence-band top, the study from r²SCAN's energies, in the same gap, has (+1/0) at 1.16 eV; (0/−1) at 2.33 eV; (−1/−2) at 3.84 eV.", "At a charge of −2, it has 4 N at 1.83 Å, where B had 4 N at 1.56 Å. At a charge of −1, with one unpaired electron and 60% of the atoms' spin on one Cu, it has 4 N at 1.79 to 1.82 Å, where B had 4 N at 1.56 Å. At a charge of 0, with two unpaired electrons and 41% of the atoms' spin on one Cu, it has 4 N at 1.78 to 1.81 Å, where B had 4 N at 1.56 Å. At a charge of +1, with three unpaired electrons and 30% of the atoms' spin on one Cu, it has 4 N at 1.80 Å, where B had 4 N at 1.56 Å.", "The defect's own relaxation in HSE06 gained 0.29 eV at +2, 0.02 eV at +1, 0.01 eV at 0, 0.02 eV at −1 and 0.01 eV at −2.", "At a charge of −2 the defect can capture a hole from the valence-band top, which frees 3.74 eV. The atoms then move, by 0.4 amu^½ Å in mass-weighted distance, and give 0.44 eV to phonons, so the emission peaks at 3.29 eV. Of that relaxation, 0.18 eV is the correction for the cell's size, mostly for the ions' polarisation beyond it. The motion and its forces are only those within the cell. By the forces that set off that motion, the phonons' mean energy is 140 meV, and so the Huang–Rhys factor is 3.2. That makes the band 0.59 eV wide at half its height in the cold, and 0.59 eV at 300 K. The two states' parabolas cross 6.1 eV up, which is the classical barrier to capture without light. Any error in HSE06's gap passes into these energies. Stiff modes rule the phonons' mean energy, so the Huang–Rhys factor is a lower bound. This isn't the light of a transition within Cu's own d or f shells, which wasn't calculated. This hybrid's light, as it's calculated here, wasn't checked against measurement.", "Where Cu has a partly filled d or f shell, its levels are less sure, since its starting structures and spins come from semilocal functionals, and a hybrid too can misplace such a shell.", "HSE06 often makes so wide a gap too narrow, by a few tenths of an eV or, in the widest, by over 2 eV, so levels may lie further from one edge or both than is given, and one just inside the true gap may be missed.", "The search can miss holes that are trapped on separate anions, and the hybrid was given a further start for them only where its notes say so, on one choice of atoms. So a state with several holes may lie lower than any here, by some tenths of an eV or more, which would move or add levels on the valence band's side."], "on DD-RSH-CAM": ["Our DFT code then relaxed the perfect cell and five of the defect's structures in DD-RSH-CAM, on the same lattice. The perfect cell's atoms hardly moved. The valence-band top is the perfect cell's highest level, moved by DD-RSH-CAM's step from its k-point to the true top, and the gap of 6.5 eV is DD-RSH-CAM's by our DFT code. DD-RSH-CAM's share of exact exchange falls from 100% at short range to 22% at long range, which is the inverse of the crystal's electronic permittivity, and is half way between at 0.3 Å.", "At each structure's end our DFT code searched for a lower electronic state, with the net spin free. The atoms were held in that search, so it can miss a state that is lower only once they have moved. At a charge of +2 it found a state 0.13 eV lower, with a net moment of 0.0 μB, which isn't counted, since a carrier is in a band or a wide orbital there, which gains too much by exchange with itself in so small a cell.", "With r²SCAN, VASP also relaxed the states that are stable or nearly so in a larger supercell, of 280 atoms whose images lie 13.0 Å apart, and corrected them likewise. That changed their energies by −0.02 eV at +2, −0.12 eV at +1, −0.01 eV at 0, −0.15 eV at −1 and −0.34 eV at −2. DD-RSH-CAM wasn't run in that cell, and its energies at those charges are given the same changes. A still larger cell might move a level by up to as much again, either way. Any other charge takes the change of the nearest one that was repeated.", "As the Fermi level rises through the gap, the defect's charge goes from +1 to 0, then −1, then −2. (+1/0) lies 0.97 eV above the valence-band top and 5.57 eV below the conduction-band bottom. (0/−1) lies 1.96 eV above the valence-band top and 4.58 eV below the conduction-band bottom. (−1/−2) lies 4.82 eV above the valence-band top and 1.72 eV below the conduction-band bottom.", "Counting from the valence-band top, the study from r²SCAN's energies, in HSE06's gap of 5.8 eV, has (+1/0) at 1.16 eV; (0/−1) at 2.33 eV; (−1/−2) at 3.84 eV. That puts (+1/0) 4.63 eV, (0/−1) 3.46 eV and (−1/−2) 1.95 eV below HSE06's conduction-band bottom.", "At a charge of −2, it has 4 N at 1.83 Å, where B had 4 N at 1.56 Å. At a charge of −1, with one unpaired electron and 79% of the atoms' spin on one Cu, it has 4 N at 1.81 Å, where B had 4 N at 1.56 Å. At a charge of 0, with two unpaired electrons and 50% of the atoms' spin on one Cu, it has 4 N at 1.77 to 1.80 Å, where B had 4 N at 1.56 Å. At a charge of +1, with three unpaired electrons and 32% of the atoms' spin on one Cu, it has 4 N at 1.79 Å, where B had 4 N at 1.56 Å.", "The defect's own relaxation in DD-RSH-CAM gained 0.07 eV at +2, 0.03 eV at +1, 0.02 eV at 0, 0.05 eV at −1 and 0.02 eV at −2.", "At a charge of 0 the defect can capture an electron from the conduction-band bottom, which frees 4.58 eV. The atoms then move, by 0.8 amu^½ Å in mass-weighted distance, and give 0.52 eV to phonons, so the emission peaks at 4.06 eV. Of that relaxation, 0.18 eV is the correction for the cell's size, mostly for the ions' polarisation beyond it. The motion and its forces are only those within the cell. By the forces that set off that motion, the phonons' mean energy is 126 meV, and so the Huang–Rhys factor is 4.1. That makes the band 0.60 eV wide at half its height in the cold, and 0.61 eV at 300 K. The two states' parabolas cross 8.0 eV up, which is the classical barrier to capture without light. Any error in DD-RSH-CAM's gap passes into these energies. Stiff modes rule the phonons' mean energy, so the Huang–Rhys factor is a lower bound. This isn't the light of a transition within Cu's own d or f shells, which wasn't calculated. This hybrid's light, as it's calculated here, wasn't checked against measurement.", "Where Cu has a partly filled d or f shell, its levels are less sure, since its starting structures and spins come from semilocal functionals, and a hybrid too can misplace such a shell.", "The search can miss holes that are trapped on separate anions, and the hybrid was given a further start for them only where its notes say so, on one choice of atoms. So a state with several holes may lie lower than any here, by some tenths of an eV or more, which would move or add levels on the valence band's side."]}, "run_times": ["HSE06 single point, with a search for lower states, in our DFT code, 2 runs (128 atoms): 215 to 2,138 s each on 8 vCPUs (AMD EPYC, Intel Xeon).", "HSE06 relaxation, with a search for lower states, in our DFT code, 6 runs (128 atoms): 81 to 1,262 s each on 8 vCPUs (AMD EPYC, Intel Xeon).", "HSE06 band edges of the host in our DFT code (2 atoms): 5 s on 16 vCPUs (AMD EPYC).", "DD-RSH-CAM single point, with a search for lower states, in our DFT code, 2 runs (128 atoms): 271 to 3,895 s each on 8 vCPUs (AMD EPYC, Intel Xeon).", "DD-RSH-CAM relaxation, with a search for lower states, in our DFT code, 6 runs (128 atoms): 178 to 4,835 s each on 8 vCPUs (AMD EPYC, Intel Xeon).", "DD-RSH-CAM band edges of the host in our DFT code (2 atoms): 8 s on 16 vCPUs (AMD EPYC).", "HSE06 single point of a reference in our DFT code, 2 runs (1 to 12 atoms): 15 to 19 s each on 8 vCPUs (AMD EPYC).", "r²SCAN single point, with a search for lower states, in our DFT code, 5 runs (128 atoms): 38 to 478 s each on 8 vCPUs (AMD EPYC, Intel Xeon).", "r²SCAN single point of a reference in our DFT code, 2 runs (1 to 12 atoms): 3 to 4 s each on 8 vCPUs (AMD EPYC).", "G₀W₀ of the host in our DFT code (2 atoms): 7 s on 16 vCPUs (AMD EPYC).", "G₀W₀ of a doped supercell in our DFT code (128 atoms): 146 s on 16 vCPUs (Intel Xeon)."]}